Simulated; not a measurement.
{"formula": "Eu2GaO3F", "space_group": "P4/nmm", "property": "relaxed structure and formation energy", "method": {"name": "r²SCAN", "program": "dft", "known_error": "On oxides and halides in our tests, it missed measured formation enthalpies by 0.07 eV per atom and volumes by 1% on average. Its competing phases and elements may have used any of our builds. Put on one zero, their energies agreed within 0.13 meV per atom in nine of ten, but about one magnetic run in fifty ended in another state."}, "notes": ["A learned potential took the relaxation's first steps, and DFT finished it. No distortion of lower symmetry was looked for, except any that an order of spins or orbitals brings, so the crystal may be unstable against one.", "The hull is built from a list of measured and predicted phases of these elements, in the same method. Most of those were relaxed by a learned potential and then loosely by DFT, which in a few left the potential's cell as it was.", "A label such as Eu1 counts that element's sites, in the structure's order.", "Our list of phases has no other structure of this formula, so none was compared.", "r²SCAN can make the volume of a compound of divalent Eu 5% too small.", "r²SCAN can choose the wrong magnetic order in a metal."], "caution": "Some of these results are doubtful; see the notes after them.", "structure": {"origin_choice": 2, "cell": {"a": 3.812, "c": 13.111}, "sites": [["Eu", "2c", 0.25, 0.25, 0.1019], ["Eu", "2c", 0.25, 0.25, 0.3786], ["Ga", "2c", 0.25, 0.25, 0.7729], ["O", "2c", 0.25, 0.25, 0.9172], ["O", "4f", 0.75, 0.25, 0.2544], ["F", "2c", 0.25, 0.25, 0.5691]], "relaxed_in": "r²SCAN", "before_relaxation": {"source": "a calculated one from the Open Quantum Materials Database", "space_group": "P4/nmm", "origin_choice": 2, "cell": {"a": 3.736, "c": 12.602}, "sites": [["Eu", "2c", 0.25, 0.25, 0.1052], ["Eu", "2c", 0.25, 0.25, 0.3794], ["Ga", "2c", 0.25, 0.25, 0.7724], ["O", "2c", 0.25, 0.25, 0.9218], ["O", "4f", 0.75, 0.25, 0.2577], ["F", "2c", 0.25, 0.25, 0.5668]]}}, "values": {"formation_energy_eV_per_atom": -2.943, "energy_above_hull_meV_per_atom": 92, "cohesive_energy_eV_per_atom": 5.32, "band_gap_eV": 0.0, "states_at_fermi_level_per_eV_per_atom": 0.22, "unenhanced_sommerfeld_coefficient_mJ_per_K2_per_mol_of_atoms": 0.52, "density_g_per_cm3": 7.68, "volume_Å3_per_atom": 13.61, "magnetic_order": "ferromagnetic", "kind_of_order_is_decided_in_this_method": false, "net_moment_μB_per_formula_unit": 13.99, "dimensions_of_bonding": 3, "is_polar": false, "nearest_neighbours_Å": {"Ga–O": 1.89, "Eu–O": 2.42, "Eu–F": 2.5}, "neighbours": {"Eu1": "9 O (1 at 2.42, 4 at 2.71 and 4 at 2.76 Å)", "Eu2": "5 F (1 at 2.50 and 4 at 2.78 Å) and 4 O at 2.51 Å", "Ga": "5 O (1 at 1.89 and 4 at 1.94 Å) and 1 F at 2.67 Å [GaO₅ square pyramid]", "O1": "1 Ga at 1.89 Å and 5 Eu (1 at 2.42 and 4 at 2.71 Å)", "O2": "2 Ga at 1.94 Å (159° apart) and 4 Eu (2 at 2.51 and 2 at 2.76 Å)", "F": "5 Eu (1 at 2.50 and 4 at 2.78 Å) and 1 Ga at 2.67 Å"}, "shortest_distances_of_other_pairs_Å": {"Eu–Ga": 3.16, "Eu–Eu": 3.63, "Ga–Ga": 3.81}, "lowest_mixture_of_other_formulas": [{"formula": "Eu2GaO4", "space_group": "I4/mmm", "share_of_atoms": 0.73, "formation_energy_eV_per_atom": -2.867, "structure_is_from": "our own calculations"}, {"formula": "Eu3F7", "space_group": "Pnma", "share_of_atoms": 0.204, "formation_energy_eV_per_atom": -4.212, "structure_is_by_analogy": true}, {"formula": "EuGa4", "space_group": "I4/mmm", "share_of_atoms": 0.045, "formation_energy_eV_per_atom": -0.504, "structure_is_from": "the Materials Project"}, {"formula": "Eu3GaO5", "space_group": "P6_3mc", "share_of_atoms": 0.02, "formation_energy_eV_per_atom": -2.913, "structure_is_by_analogy": true}], "energy_above_that_mixture_meV_per_atom": 92}, "notes_on_the_results": {"notes": ["The states at the Fermi level are averaged over about 0.1 eV. Its bands overlap so little that this average may be what gives it most of them, so they and the Sommerfeld coefficient are only rough.", "Through its 9 O, Eu1 shares faces with 5 Eu and 4 Ga, edges with 4 Eu, and corners with 8 Eu and 1 Ga. Through its 4 O and 5 F, Eu2 shares faces with 5 Eu and 4 Ga, edges with 4 Eu, and corners with 8 Eu and 1 Ga. Through its 5 O and 1 F, Ga shares faces with 8 Eu, and corners with 2 Eu and 4 Ga (Ga–O–Ga 159°).", "The formation energy is relative to distorted bcc Eu (antiferromagnetic in r²SCAN), α-Ga, O₂ molecules and F₂ molecules.", "The relaxed crystal is itself among the listed phases, one from OQMD.", "Going by its formulas, the lowest mixture of competing phases holds more trivalent Eu than the crystal does. r²SCAN binds that ion too weakly, and so puts the crystal too low against that mixture.", "The magnetic order is undecided, since the lowest states are too close to rank with confidence.", "It has no gap, as the valence and conduction bands overlap, by at least 0.14 eV. r²SCAN puts europium's filled 4f states too high, which often closes a gap, and then makes its magnetic order unreliable. In that functional the crystal's electrons nearly fill whole bands, so the real one may well be a semiconductor."]}, "run_times": {"relaxation_and_ground_state": ["The learned potential PET-OMat, first guess at the structure, which DFT may not use (14 atoms): 7 s on 4 vCPUs (Intel Xeon).", "r²SCAN single point, 12 runs (14 atoms, spin-polarised): from 10 s to 49 s (both of those: 128 k-points, light settings) on 4 vCPUs, summing to 4.3 min.", "r²SCAN single point, 13 runs (spin-polarised): from 7 s (28 atoms, 64 k-points, light settings) to 31 s (28 atoms, 242 k-points) on 16 vCPUs (Intel Xeon), summing to 3.7 min.", "r²SCAN relaxation (14 atoms, 196 k-points, spin-polarised, 5 steps): 19 s on 16 vCPUs (Intel Xeon).", "r²SCAN single point with band energies, 3 runs (14 atoms, 484 k-points, spin-polarised): from 16 s (bands at 21 k-points) to 39 s (bands at 376 k-points) on 16 vCPUs (Intel Xeon), summing to 85 s.", "Together these used 1.8 vCPU-hours."]}}